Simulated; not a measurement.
{"film": "amorphous In–Ga–Zn oxide (In:Ga:Zn = 1:4:1)", "defect": "one H in an oxygen vacancy", "method": "Plane-wave PAW DFT in VASP 6.6.1, with the potentials In_d, Ga_d_GW, Zn, O and H, at 450 eV, in a periodic amorphous cell of about 72 metal atoms, made self-consistent at the one k-point (¼, ¼, ¼). Each run begins with a rough one in PBEsol, which in a charged cell gives a BRMIX warning, as it starts from neutral atoms. Every run is a single point at a structure that r²SCAN relaxed in our DFT code, in a cell that a learned potential had quenched. A defect's structure is a minimum from a search about one site. It needn't be the lowest there, nor its charge the stable one. The cell has one defect for about 100 O, and a uniform background cancels any charge. Its O are matched to the perfect film's by the least movement, which also names any vacant site, and a distance from the defect is from the nearest of that site and its H. r²SCAN and LAK are meta-GGAs, and HSE06 is a screened hybrid. A shift is a core electron's binding energy, as XPS sees it, less its element's mean in the perfect cell. An initial-state shift has no hole, and is that of the depth of r²SCAN's 1s level, for the metals too. A shift with the hole comes from the cost in total energy of taking an electron from one atom's O 1s, In 3d, Ga 2p or Zn 2p shell and out of the cell, while the valence electrons relax, without spin, and the atoms and the other core electrons are held. That cost less the 1s level's depth is set against its mean over eight O, or two atoms of that metal, drawn at random from the perfect cell, and the difference is added to the initial-state shift. A defect's cell is aligned with the perfect one on the levels of the half of the atoms that lie furthest from the defect. The atoms described are any hydroxyl's O, the nearest metal to any H on metal and, where electrons are trapped, the nearby metal or pair of metals whose spheres gain most s electrons in r²SCAN. Beside an H, those must also match the metals that hold the electrons in our DFT code. If that leaves no O or no metal, the most changed one is added, which is that within 4 Å whose 1s level the defect moves most, up or down. In, Ga and Zn count as bonded to O within 2.65, 2.35 and 2.5 Å, and to H within 2.45, 2.2 and 2.25, and H to O within 1.3.", "film's_making": "The film is modelled by 8 cubic, periodic and stoichiometric cells of 174 atoms, with no surface and no hydrogen of their own. A learned potential cooled each from a melt, at 10 K/ps from 1,900 to 700 K, at no pressure. r²SCAN relaxed the cells to zero pressure, though a cube keeps a shear stress of about 1 GPa, and aged them: it put a vacancy (neutral, and +2) or a proton at each O, or a hydride beside each metal atom, relaxed, undid that and relaxed again, and kept any form that was over 0.04 eV lower with no O–O or metal–metal bond. A wider search can still find lower ones. A sputtered or ALD film isn't made so, and its structure may differ.", "known_errors": "An initial-state shift can have the wrong sign beside a defect: in our first 450 or so defects, r²SCAN's hole added 0.4 to 1.0 eV at a hydroxyl, and took 0.3 to 1.0 eV from a metal with trapped electrons, 0.2 ± 0.1 from a hydride's metal and 0.1 ± 0.2 from an O beside a vacancy. Beside a charged defect that was alone, with no free carriers, the shifts would be roughly 0.2 eV higher for each positive charge and lower for each negative one, which can be 100% of them, and that isn't added. The few drawn atoms leave the zero of the shifts with a hole unsure by about 0.04 eV, or 8% of a shift of 0.5 eV. In five defects' cells, a cutoff of 600 eV or four k-points moved r²SCAN's shifts by at most 0.01 eV, or 2% of their mean size. Between gases, such shifts were within about 5% of those of PySCF with all electrons, though each metal had only two or three gases. No larger cell was tried, and no second code has repeated a film.", "lab_check": "Against hydroxyls' measured O 1s shifts in eight crystalline hydroxides and oxyhydroxides, r²SCAN's were 14% (0.16 eV) off on average, mostly too small, which passes our bar of 25%. LAK's and HSE06's were 12% off. In amorphous InGaZnO₄, ZnGa₂O₄ and ZnAl₂O₄, seven separations of O 1s from a metal's line, less the same in that metal's own oxide, were 92% (0.23 eV) off in r²SCAN, which misses that bar, though the sources themselves scatter by 0.1 to 0.3 eV. The shifts of metal–metal bonds in GaSe and InSe had the right sign and were 33% too small, but are too few for a test. No shift at a vacancy or a hydride was checked.", "series": "XPS shifts: single H atoms in oxygen vacancies in amorphous In–Ga–Zn oxide (In:Ga:Zn = 1:4:1)", "cell": {"name": "cell 7, site 89", "atoms_with_no_defect": "In12 Ga48 Zn12 O102", "side_Å": 12.89, "film's_density_g/cm³": 5.53}, "charge": "−1", "hydrogen_is": "H on metal", "metals_about_the_vacant_site_in_the_perfect_film": "Ga2", "atoms_within_4_Å_of_the_defect_or_described_below,_by_their_numbers_in_this_cell,_xyz_in_Å": "the vacant site: 0.34 0.19 -0.58; H 173: 0.00 0.00 0.00; Ga 30: -0.71 1.34 0.44; O 117: 1.74 0.13 -1.49; Ga 25: 0.42 -1.72 0.73; O 149: -1.44 -2.04 0.05; Zn 61: 1.07 -1.51 -2.36; O 96: -2.49 0.60 -0.29; O 131: 1.97 -0.92 1.41; O 105: 0.88 2.08 1.38; Ga 57: 1.58 1.50 -2.83; O 103: -1.54 1.18 2.15; Zn 70: -2.20 -0.79 -1.74; O 75: -0.45 -1.78 2.43; O 86: 0.89 -2.83 -0.79; Ga 54: 3.39 0.74 -0.88; O 110: -1.15 2.96 -0.43; O 91: -0.97 -2.07 -2.64; Ga 51: -0.83 -0.18 3.22; O 135: 0.82 0.03 -3.87; O 142: 2.63 2.56 -1.54; O 146: -2.02 0.80 -3.05; In 3: 2.41 0.87 2.49; Ga 31: -0.92 -3.35 -1.25; Ga 41: -3.48 0.35 1.24; In 2: 2.18 3.31 0.31; O 80: 3.53 1.61 0.83; O 112: 0.15 2.59 -3.49; Ga 17: -2.12 -2.61 1.85; O 93: 0.71 0.75 3.76; In 7: -2.86 2.27 -1.55; Ga 55: 4.96 0.48 -2.71", "about_this_form": ["A wider search in r²SCAN has since found a lower form at this site and charge.", "Its H is bonded as at charge +1, and metals nearby trap the two further electrons. Except in Ga-rich films with no In, such forms nearly always lie over their site's form at +1 in HSE06, even with the Fermi level at the conduction edge."], "atoms": [{"line": "O 1s of atom 131", "is": "the most changed O within 4 Å", "neighbours_(and_how_many_O_each_metal_has)": "Ga at 1.87 Å (5 O), Ga at 1.89 Å (5 O), In at 2.14 Å (6 O)", "from_the_defect_Å": 2.59, "in_the_perfect_film": "Ga at 1.88 Å (4 O), Ga at 1.96 Å (5 O), Ga at 2.01 Å (5 O), In at 2.45 Å (6 O)", "moved_from_there_Å": 0.32, "initial-state_shift_in_r²SCAN_eV": -0.51, "of_which_the_change_from_the_perfect_film_eV": -1.07, "shift_with_the_hole_eV": {"r²SCAN": -0.56, "LAK": -0.56, "HSE06": -0.57}}, {"line": "Ga 2p of atom 30", "is": "the nearest metal to an H on metal", "neighbours": "O at 1.89, 1.91, 1.99 and 2.06 Å; H at 1.58 Å; nearest metal In at 2.99 Å", "from_the_defect_Å": 1.58, "in_the_perfect_film": "O at 1.85, 1.88, 1.95, 2.03 and 2.06 Å; nearest metal Ga at 3.00 Å", "moved_from_there_Å": 0.14, "initial-state_shift_in_r²SCAN_eV": 0.06, "of_which_the_change_from_the_perfect_film_eV": 0.19, "shift_with_the_hole_eV": {"r²SCAN": -0.15, "LAK": -0.14, "HSE06": -0.18}}, {"line": "Ga 2p of atom 55", "is": "a metal with a share of the trapped electrons", "neighbours": "O at 1.93, 1.94 and 1.94 Å; nearest metal Ga at 2.42 Å", "from_the_defect_Å": 5.1, "in_the_perfect_film": "O at 1.88, 1.92, 1.93, 1.97 and 2.15 Å; nearest metal Ga at 2.77 Å", "moved_from_there_Å": 0.33, "s_electrons_gained_in_r²SCAN": 0.15, "initial-state_shift_in_r²SCAN_eV": 0.18, "of_which_the_change_from_the_perfect_film_eV": -0.19, "shift_with_the_hole_eV": {"r²SCAN": -0.23, "LAK": -0.22, "HSE06": -0.26}}, {"line": "Ga 2p of atom 54", "is": "a metal with a share of the trapped electrons", "neighbours": "O at 1.86, 1.93 and 2.08 Å; nearest metal Ga at 2.42 Å", "from_the_defect_Å": 3.12, "in_the_perfect_film": "O at 1.80, 1.88, 1.91 and 1.94 Å; nearest metal In at 3.04 Å", "moved_from_there_Å": 1.19, "s_electrons_gained_in_r²SCAN": 0.12, "initial-state_shift_in_r²SCAN_eV": 0.25, "of_which_the_change_from_the_perfect_film_eV": -0.45, "shift_with_the_hole_eV": {"r²SCAN": -0.16, "LAK": -0.17, "HSE06": -0.18}}], "other_atoms_within_4_Å": {"columns": "the atom (and its neighbours), its distance from the defect in Å, its initial-state shift in r²SCAN, and the change in that from the perfect film, in eV", "rows": ["O 117 (Ga2Zn, was Ga3) 1.68 -0.51 -0.85", "Ga 25 (5 O and 1 H, was 5 O) 1.92 -0.02 0.01", "O 149 (Ga3Zn) 2.50 -0.68 -0.05", "Zn 61 (5 O, was 4 O) 2.57 -0.13 -0.41", "O 96 (InGa2Zn) 2.57 0.12 0.09", "O 105 (In3Ga) 2.65 -0.06 0.01", "Ga 57 (5 O) 2.89 -0.25 -0.28", "O 103 (InGa3, was InGa2) 2.90 0.09 0.03", "Zn 70 (5 O) 2.91 -0.29 0.26", "O 75 (Ga3) 3.05 -0.28 -0.29", "O 86 (Ga3Zn) 3.07 -0.03 -0.34", "O 110 (InGa2) 3.15 -0.09 0.08", "O 91 (InGaZn2) 3.32 -0.40 0.08", "Ga 51 (4 O) 3.33 -0.07 -0.04", "O 135 (Ga3Zn) 3.33 -0.17 -0.51", "O 142 (InGa2Zn, was InGaZn) 3.44 -0.01 0.42", "O 146 (In2GaZn) 3.47 -0.36 0.02", "In 3 (6 O) 3.57 -0.01 -0.31", "Ga 31 (5 O) 3.69 -0.04 -0.01", "Ga 41 (5 O, was 4 O) 3.71 -0.02 -0.01", "In 2 (5 O) 3.73 -0.32 0.12", "O 80 (In2GaZn) 3.77 0.40 -0.12", "O 112 (Ga3) 3.78 0.16 0.16", "Ga 17 (6 O) 3.83 -0.76 -0.15", "O 93 (In2GaZn, was InGaZn) 3.90 -0.01 -0.04", "In 7 (6 O) 3.93 -0.41 -0.09"]}, "initial-state_shifts_in_r²SCAN_of_the_cell's_101_O": {"mean_change_from_the_perfect_film_of_the_16_within_4_Å_eV": -0.15, "greatest_eV": {"here": 1.12, "at_the_same_sites_in_the_perfect_film": 1.22}, "number_over_+0.8_eV": {"here": 2, "at_the_same_sites_in_the_perfect_film": 3}}, "rough_addition_to_the_shifts_beside_the_defect_if_it_were_alone,_with_no_background_or_free_carriers,_as_a_point_charge_in_the_film's_calculated_static_permittivity_eV": -0.22, "mean_seconds_for_one_hole_on_16_vCPUs,_with_the_last_two_starting_from_r²SCAN's_orbitals": {"the start in PBEsol": 280, "r²SCAN": 439, "LAK": 448, "HSE06": 2647}, "run_times": ["r²SCAN ground state, with core levels and field gradients, in VASP, 2 runs (174 atoms): 744 to 881 s each on 16 vCPUs (AMD EPYC).", "single points with a core hole in r²SCAN, then LAK, then HSE06, in VASP, 4 runs (174 atoms): 2,863 to 4,215 s each on 16 vCPUs (AMD EPYC, Intel Xeon).", "LAK ground state, with core levels and field gradients, in VASP (174 atoms): 733 s on 16 vCPUs (Intel Xeon).", "HSE06 ground state, with core levels and field gradients, in VASP (174 atoms): 3,085 s on 16 vCPUs (AMD EPYC)."]}